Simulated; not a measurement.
{"title": "AsHC(CH₃)₃* → AsH₂* + CH₂C(CH₃)₂(g), at the two atoms of one dimer (Ge–AsHC(CH₃)₃ and Ge–H) on otherwise H-covered Si(001)-2×1, with its top layer of Ge", "sort": "β-hydride elimination", "process": "epitaxy on Si from the vapour, or its doping, pretreatment or contamination", "equation": "AsHC(CH₃)₃* → AsH₂* + CH₂C(CH₃)₂(g)", "surface": "H-covered Si(001)-2×1, with its top layer of Ge: rows of dimers, eight to a cell. Each dangling bond bears H, except at the reacting site. The site is the two atoms of one dimer (Ge and Ge), of which the first bears AsHC(CH₃)₃ and the second H. In the equation, * marks a group on the surface.", "series": [{"series": "β-hydride elimination, as the reaction changes (crystal: Si; face: (001)-2×1; cover of the other sites: H; site: the two atoms of one dimer; other atom's group: H; top layers: with its top layer of Ge)", "what_changes": "the reaction", "here": "AsHC(CH₃)₃* → AsH₂* + CH₂C(CH₃)₂(g), at the two atoms of one dimer (Ge–AsHC(CH₃)₃ and Ge–H)"}, {"series": "β-hydride elimination, as the top layers change (reaction: AsHC(CH₃)₃* → AsH₂* + CH₂C(CH₃)₂(g); crystal: Si; face: (001)-2×1; cover of the other sites: H; site: the two atoms of one dimer; other atom's group: H)", "what_changes": "the top layers", "here": "with its top layer of Ge, at the two atoms of one dimer (Ge–AsHC(CH₃)₃ and Ge–H)"}], "method": {"slab": "The slab has 7 atomic layers, and was built at the bulk's r²SCAN+rVV10 lattice constants. Its lowest two layers are held, as is the underside's ending of H. The top's reconstruction and cover were chosen, and weren't tested against others. For this record DFT relaxed all but the 64 held atoms of the slab's 174 (Ge₁₆Si₉₆AsC₄H₅₇), in a periodic cell of 15.37 by 15.37 Å at 90° (2.36 nm²) that is 27.5 Å high.", "dft": "Plane-wave PAW DFT in our DFT code, with a cutoff of 510 eV (around which the plane waves fade out), the single k-point (0.25, 0.25), Gaussian smearing of 0.02 eV and a dipole correction. Each gas is one molecule in a box, at the same cutoff. Structures were converged on r²SCAN+rVV10's own forces, to 0.03 eV/Å unless a doubt says otherwise, by our optimiser, in which a learned potential only chooses the next point. Each energy is then a single point with a search for lower electronic states, magnetic ones included. The values in HSE06-D3(BJ), rev-vdW-DF2, RPBE and ωB97M-V are such single points on r²SCAN+rVV10's structures, and not those methods' own minima or saddles. RPBE has no dispersion term, so can put a state that dispersion binds, as it does a large adsorbed molecule, far too high.", "search": "Paths were searched with the potential PET-MAD (PET-MAD-S 1.6, learned from r²SCAN without spin), with D3(BJ) added. From 3 choices of reacting atoms it relaxed 112 poses with the bonds half made, tried to climb from 20 of them to saddles, and drove the bonds from 10 other starts, and found 6 paths, repeats included. 3 of the lowest paths were then tried in DFT. The record gives one that runs downhill from the gas if there is one, and otherwise the lowest, preferring those without side reactions. Each saddle has a negative curvature in DFT, and was followed down on both sides. A lower path, or another reaction altogether, may exist.", "clusters": "A value “on a cluster” is the slab's in ωB97M-V, plus the named method's less ωB97M-V's on C4H13AsGe, which is cut from each structure around the reacting atoms, with H on its 3 cut bonds. A gas is its own cluster. Those runs are our DFT code's, all-electron and scalar-relativistic, with the functionals in x2c-TZVPPall with added diffuse functions, and with no counterpoise correction. CCSD(T) is on restricted Hartree–Fock orbitals, with a frozen core and frozen natural orbitals, in x2c-TZVPPall, and MP2 adds the step to x2c-QZVPPall with diffuse functions, without extrapolating. Whatever the cluster leaves out, such as most of a molecule's binding by dispersion, stays the hybrid's. As a test of the cut, the change from r²SCAN+rVV10 to ωB97M-V in the reaction energy differs by 0.04 eV between cluster and slab, or 3% of that value.", "zero_point_terms": "They are harmonic, from the vibrations of 16 atoms at and around the reacting bonds, with all the others held. Each is for r²SCAN+rVV10's own states, and needn't suit a method whose value is between others.", "warnings": "The optimiser's points go through the program's interface for dynamics, which can warn of a trajectory's energy whenever the search jumps to an unrelated structure. A real change of electronic state at a given structure shows against its single point, and is then listed as a doubt."}, "known_errors": ["Too few measurements were found to check this sort of step. Against 2 barriers to ethylene's leaving from ethyl groups on Si(001), with and without Ge, with zero-point terms added and the lowest of our mechanisms for each, r²SCAN+rVV10 was off by 0.06 eV on average (3% of their mean size), and too high in 1. On the same structures the error was 0.17 eV (9%) in HSE06-D3(BJ), 0.16 eV (8%) in rev-vdW-DF2, 0.59 eV (31%) in RPBE. Both references rest on desorption peaks with an assumed prefactor, and are uncertain by about 15%.", "In 94 random steps of this kind, a second search with two to four times the tries found a path more than 0.1 eV lower, or one with no barrier, in 6, where barriers averaged 1.0 eV. Six slower ones hadn't ended, and neither search can find a mechanism that wasn't among its routes.", "On our structures, mostly of non-metals, VASP's single points repeated 133 of r²SCAN+rVV10's barriers to 0.008 eV on average (1% of their mean size), and 159 reaction energies to 0.012 eV (1%). A finer k-mesh moved such values by under 0.01 eV on average (under 1%), and by 0.17 eV at most.", "Energies are electronic ones, extrapolated to no smearing, with no zero-point, thermal or entropy terms and no spin–orbit coupling. They hold for this slab and coverage, and the slab's size wasn't varied for this case."], "doubts": ["Some of these results are doubtful; see the notes after them."], "reacting_bonds": {"site_and_mechanism": "the group's β H atom goes to the As atom that bore the alkyl", "bonds_to_form": ["H168–As160"], "bonds_to_break": ["C166–H168", "As160–C161"], "bonds_free_to_break_or_stay": ["As160–C166"]}, "outcome": "One saddle was found on the path.", "values": [{"quantity": "barrier", "definition": "The energy of the saddle less that of the surface before the step.", "eV": {"r²SCAN+rVV10": 2.21, "CCSD(T) on a cluster": null, "HSE06-D3(BJ)": 2.42, "rev-vdW-DF2": 2.07, "RPBE": 1.78, "ωB97M-V": 2.74}, "agreement": "The slab's 4 methods with dispersion span 0.67 eV, or 30% of r²SCAN+rVV10's value.", "zero_point_term_to_add_eV": {"r²SCAN+rVV10": -0.16}}, {"quantity": "reverse barrier", "definition": "The energy of the saddle less that of the path's end.", "eV": {"r²SCAN+rVV10": 1.23, "CCSD(T) on a cluster": null, "HSE06-D3(BJ)": 1.42, "rev-vdW-DF2": 1.17, "RPBE": 1.27, "ωB97M-V": 1.79}, "agreement": "The slab's 4 methods with dispersion span 0.62 eV, or 50% of r²SCAN+rVV10's value.", "zero_point_term_to_add_eV": {"r²SCAN+rVV10": 0.0}}, {"quantity": "reaction energy", "definition": "The energy of the products apart less that of the surface before the step. It's negative where the step releases energy. The surface after was relaxed from this path's end, and may not be in its lowest form.", "eV": {"r²SCAN+rVV10": 1.17, "CCSD(T) on a cluster": 1.19, "HSE06-D3(BJ)": 1.24, "rev-vdW-DF2": 1.08, "RPBE": 0.41, "ωB97M-V": 1.17}, "agreement": "The slab's 4 methods with dispersion agree on the sign, and span 0.16 eV, or 14% of r²SCAN+rVV10's value. RPBE, without dispersion, has the same sign as r²SCAN+rVV10.", "zero_point_term_to_add_eV": {"r²SCAN+rVV10": -0.19}}, {"quantity": "reaction energy before anything leaves", "definition": "The energy of the path's end less that of the surface before the step.", "eV": {"r²SCAN+rVV10": 0.98, "CCSD(T) on a cluster": 0.96, "HSE06-D3(BJ)": 1.0, "rev-vdW-DF2": 0.9, "RPBE": 0.5, "ωB97M-V": 0.95}, "agreement": "The slab's 4 methods with dispersion agree on the sign, and span 0.10 eV, or 10% of r²SCAN+rVV10's value. RPBE, without dispersion, has the same sign as r²SCAN+rVV10.", "zero_point_term_to_add_eV": {"r²SCAN+rVV10": -0.15}}, {"quantity": "desorption energy of what leaves", "definition": "The energy of the products apart less that of the path's end. It includes the surface's relaxation afterwards, and no barrier to it was searched for.", "eV": {"r²SCAN+rVV10": 0.19, "CCSD(T) on a cluster": 0.23, "HSE06-D3(BJ)": 0.24, "rev-vdW-DF2": 0.17, "RPBE": -0.09, "ωB97M-V": 0.22}, "agreement": "The slab's 4 methods with dispersion agree on the sign, and span 0.07 eV, or 37% of r²SCAN+rVV10's value. RPBE, without dispersion, has the opposite sign to r²SCAN+rVV10.", "zero_point_term_to_add_eV": {"r²SCAN+rVV10": -0.03}}], "rate_constants": {"about": "log₁₀ of rates in s⁻¹ over one saddle at one site, by harmonic transition-state theory. Each takes its method's energies, and r²SCAN+rVV10's quantum vibrations of the atoms that the zero-point terms cover, with those under 50 cm⁻¹ raised to that. The spread is that of the methods with dispersion. It isn't the whole error, since tunnelling, other paths, anharmonic motion and the other atoms' entropy are left out. None is given where a barrier is too low for the theory, or from a molecule that the method binds by under 3kT. They haven't been checked against measurements, and aren't rates of growth or etching.", "tables": [{"of": "From the surface before the step over the saddle.", "rates": [{"celsius": 400, "log10_per_second": {"r²SCAN+rVV10": -1.7, "HSE06-D3(BJ)": -3.3, "rev-vdW-DF2": -0.6, "RPBE": 1.6, "ωB97M-V": -5.6}, "spread_in_decades": 5.0}, {"celsius": 600, "log10_per_second": {"r²SCAN+rVV10": 2.0, "HSE06-D3(BJ)": 0.7, "rev-vdW-DF2": 2.7, "RPBE": 4.5, "ωB97M-V": -1.1}, "spread_in_decades": 3.8}, {"celsius": 800, "log10_per_second": {"r²SCAN+rVV10": 4.3, "HSE06-D3(BJ)": 3.3, "rev-vdW-DF2": 4.9, "RPBE": 6.3, "ωB97M-V": 1.8}, "spread_in_decades": 3.1}, {"celsius": 1000, "log10_per_second": {"r²SCAN+rVV10": 5.8, "HSE06-D3(BJ)": 5.0, "rev-vdW-DF2": 6.4, "RPBE": 7.5, "ωB97M-V": 3.7}, "spread_in_decades": 2.7}]}, {"of": "Backwards from the path's end over the saddle. The molecule can desorb instead, so this doesn't rank gases by how readily they react.", "rates": [{"celsius": 400, "log10_per_second": {"r²SCAN+rVV10": null, "HSE06-D3(BJ)": 0.6, "rev-vdW-DF2": null, "RPBE": null, "ωB97M-V": -2.1}}]}]}, "notes": ["Where two minima follow each other on the path, the saddle between them wasn't located. They can differ in conformation or in bonding.", "CCSD(T) on a cluster gave no energy for the saddle. A closed shell or a doublet on the cluster can't stand for the slab's spin."], "states": {"about": "All of these are r²SCAN+rVV10's, unless a key names another method. An atom's number is its place in the cell, and a bonded neighbour is any atom within about 1.3 times the sum of the covalent radii, which at a saddle can be a mere contact. Energies count from the surface before the step, with any arriving gas far away. An imaginary wavenumber is from DFT's curvature along a direction that the optimiser's model gave, so its size is a lower limit. Stiff vibrations are the harmonic ones above 1300 cm⁻¹, of the atoms around the reacting bonds alone. Bader's charges are left out where their basins were doubtful, and on a slab with covalent bonds between like atoms, where their signs can mislead. Löwdin's are on another scale, and are too positive by the electrons that their orbitals miss, as their mean shows. Atoms' moments are Hirshfeld's. A slab's gap and edges are those of the whole thin slab at its k-points, surface states and underside included, so they aren't the material's own. Those points omit Γ, so they can overstate even the slab's gap, and serve only to compare states. Where a molecule has no bound empty level, its LUMO is a state of its box. The dipole is the whole cell's, and is positive where its positive end is on top.", "in_order": [{"state": "the surface before the step", "is": "a minimum", "energy_eV": 0.0, "lengths_Å": {"H168–As160": 3.0, "C166–H168": 1.09, "As160–C161": 2.02, "As160–C166": 2.87}, "bonded_neighbours_Å": {"As160": "H174 1.52, C161 2.02, Ge11 2.44", "C161": "C170 1.52, C166 1.52, C162 1.53, As160 2.02", "C166": "H169 1.09, H168 1.09, H167 1.10, C161 1.52", "H168": "C166 1.09"}, "loewdin_charges_e": {"As160": 0.16, "C161": -0.01, "C166": -0.45, "H168": 0.19, "mean of all atoms": 0.04}, "gap_eV": {"r²SCAN+rVV10": 1.99, "HSE06-D3(BJ)": 2.46}, "band_edges_from_the_vacuum_eV": {"r²SCAN+rVV10": {"highest_filled": -5.11, "lowest_empty": -3.12}, "HSE06-D3(BJ)": {"highest_filled": -5.35, "lowest_empty": -2.89}}, "dipole_e_Å": 0.48}, {"state": "the path's start", "is": "a minimum", "energy_eV": 0.0, "lengths_Å": {"H168–As160": 3.0, "C166–H168": 1.09, "As160–C161": 2.02, "As160–C166": 2.83}}, {"state": "intermediate 1", "is": "a minimum", "energy_eV": 0.0, "lengths_Å": {"H168–As160": 2.97, "C166–H168": 1.09, "As160–C161": 2.02, "As160–C166": 2.83}}, {"state": "the saddle", "is": "a saddle", "energy_eV": 2.21, "lengths_Å": {"H168–As160": 1.97, "C166–H168": 1.21, "As160–C161": 3.03, "As160–C166": 2.95}, "angles_deg": {"C166–H168–As160": 135, "C161–As160–H168": 44, "C166–As160–H168": 17}, "imaginary_wavenumber_per_cm": 119, "bonded_neighbours_Å": {"As160": "H174 1.52, Ge11 2.41", "C161": "C166 1.42, C162 1.48, C170 1.48", "C166": "H167 1.09, H169 1.09, H168 1.21, C161 1.42", "H168": "C166 1.21"}, "loewdin_charges_e": {"As160": -0.1, "C161": 0.16, "C166": -0.41, "H168": 0.17, "mean of all atoms": 0.04}, "moments_muB": {"cell": 0.0, "As160": -0.36, "C161": 0.31}, "gap_eV": {"r²SCAN+rVV10": 1.48, "HSE06-D3(BJ)": 1.96}, "dipole_e_Å": 0.96}, {"state": "the path's end", "is": "a minimum", "energy_eV": 0.98, "lengths_Å": {"H168–As160": 1.52, "C166–H168": 3.21, "As160–C161": 3.73, "As160–C166": 3.85}, "bonded_neighbours_Å": {"As160": "H174 1.52, H168 1.52, Ge11 2.44", "C161": "C166 1.33, C170 1.50, C162 1.50", "C166": "H167 1.08, H169 1.08, C161 1.33", "H168": "As160 1.52"}, "loewdin_charges_e": {"As160": 0.04, "C161": 0.1, "C166": -0.36, "H168": 0.02, "mean of all atoms": 0.04}, "gap_eV": {"r²SCAN+rVV10": 2.0, "HSE06-D3(BJ)": 2.46}, "dipole_e_Å": 0.36}, {"state": "the surface after the step", "is": "a minimum", "lengths_Å": {"H168–As160": 1.52}, "stiff_vibrations_per_cm": [2155, 2170], "bonded_neighbours_Å": {"As160": "H174 1.52, H168 1.52, Ge11 2.44", "H168": "As160 1.52"}, "loewdin_charges_e": {"As160": 0.04, "H168": 0.02, "mean of all atoms": 0.04}, "gap_eV": {"r²SCAN+rVV10": 2.0, "HSE06-D3(BJ)": 2.46}, "band_edges_from_the_vacuum_eV": {"r²SCAN+rVV10": {"highest_filled": -5.31, "lowest_empty": -3.31}, "HSE06-D3(BJ)": {"highest_filled": -5.54, "lowest_empty": -3.08}}, "dipole_e_Å": 0.23}, {"state": "the leaving gas", "is": "a molecule of C₄H₈", "bonded_neighbours_Å": {"C161": "C166 1.33, C170 1.50, C162 1.50", "C166": "H167 1.08, H169 1.08, C161 1.33"}, "loewdin_charges_e": {"C161": 0.1, "C166": -0.36, "mean of all atoms": 0.04}, "homo_lumo_gap_eV": {"r²SCAN+rVV10": 5.79, "HSE06-D3(BJ)": 6.18}}]}, "structures": {"about": "Positions in Å of the reacting groups and the atoms that hold them, with the vacuum along +z. The slab is periodic in its plane, so two bonded atoms may be printed a cell apart. The minima and saddles are r²SCAN+rVV10's.", "the path's start": "Ge11 8.35 7.69 15.07; As160 7.02 7.60 17.13; C161 8.39 7.82 18.60; C162 9.25 9.06 18.42; H163 9.98 9.13 19.23; H164 9.81 9.04 17.48; H165 8.64 9.97 18.43; C166 7.57 7.94 19.88; H167 8.25 8.04 20.74; H168 6.92 8.82 19.87; H169 6.95 7.06 20.05; C170 9.23 6.55 18.63; H171 9.94 6.60 19.46; H172 8.62 5.66 18.76; H173 9.82 6.43 17.71; H174 6.67 9.08 17.05", "the saddle": "Ge11 8.32 7.69 15.08; As160 7.17 7.69 17.20; C161 6.17 8.38 19.98; C162 7.13 9.40 20.48; H163 6.76 9.80 21.43; H164 8.11 8.98 20.68; H165 7.23 10.24 19.79; C166 5.14 8.75 19.06; H167 4.95 9.81 18.96; H168 5.51 8.44 17.95; H169 4.23 8.15 19.14; C170 6.16 7.04 20.61; H171 5.61 7.09 21.56; H172 5.66 6.30 19.99; H173 7.17 6.69 20.85; H174 7.52 9.16 17.42", "the path's end": "Ge11 8.36 7.69 15.04; As160 7.49 7.62 17.32; C161 5.57 9.50 19.90; C162 6.83 10.07 20.48; H163 6.68 10.34 21.53; H164 7.63 9.33 20.45; H165 7.16 10.96 19.94; C166 4.95 10.06 18.86; H167 5.33 10.96 18.39; H168 6.08 7.86 16.83; H169 4.03 9.64 18.45; C170 5.06 8.26 20.56; H171 4.84 8.44 21.62; H172 4.15 7.89 20.08; H173 5.81 7.47 20.53; H174 7.73 9.11 17.49"}, "notes_on_the_results": {"doubts": ["Another proposed path, which might be lower, came to nothing in DFT. It reacted in another way first.", "The single point of the saddle has a force of 0.64 eV/Å, where the run that made its structure had 0.02. That run had no spin, and the single point has moments."]}, "run_times": ["relaxations with the learned potential PET-MAD and D3(BJ) (174 atoms): 105 s on 8 vCPUs (AMD EPYC).", "search for the step's paths with the learned potential PET-MAD and D3(BJ) (174 atoms): 5,596 s on 16 vCPUs (AMD EPYC).", "r²SCAN+rVV10 relaxation in our DFT code, with the learned potential PET-MAD choosing the steps, 2 runs (162 to 174 atoms): 81 to 116 s each on 16 vCPUs (AMD EPYC).", "r²SCAN+rVV10 single point in our DFT code, with a search for lower electronic states, 6 runs (162 to 174 atoms): 155 to 383 s each on 16 vCPUs (AMD EPYC).", "r²SCAN+rVV10 search for saddles and their ends in our DFT code, with the learned potential PET-MAD choosing the steps, 2 runs (174 atoms): 17,764 to 54,228 s each on 16 vCPUs (AMD EPYC, Intel Xeon).", "r²SCAN+rVV10 relaxation of a molecule in our DFT code, with the learned potential PET-MAD choosing the steps (12 atoms): 28 s on 8 vCPUs (AMD EPYC).", "r²SCAN+rVV10 single point of a molecule in our DFT code, with a search for lower electronic states (12 atoms): 51 s on 8 vCPUs (AMD EPYC).", "rev-vdW-DF2 single point of a molecule in our DFT code, with a search for lower electronic states (12 atoms): 18 s on 8 vCPUs (AMD EPYC).", "RPBE single point of a molecule in our DFT code, with a search for lower electronic states (12 atoms): 9 s on 8 vCPUs (AMD EPYC).", "HSE06-D3(BJ) single point of a molecule in our DFT code, with a search for lower electronic states (12 atoms): 30 s on 8 vCPUs (AMD EPYC).", "ωB97M-V single point of a molecule in our DFT code, with a search for lower electronic states (12 atoms): 67 s on 8 vCPUs (AMD EPYC).", "rev-vdW-DF2 single point in our DFT code, with a search for lower electronic states (174 atoms): 657 s on 16 vCPUs (Intel Xeon).", "RPBE single point in our DFT code, with a search for lower electronic states (174 atoms): 310 s on 16 vCPUs (Intel Xeon).", "HSE06-D3(BJ) single point in our DFT code, with a search for lower electronic states (174 atoms): 31 s on one H100.", "ωB97M-V single point in our DFT code, with a search for lower electronic states (174 atoms): 101 s on one H100.", "rev-vdW-DF2 single points on 3 structures in our DFT code, with a search for lower electronic states (174 atoms): 860 s on 16 vCPUs (Intel Xeon).", "RPBE single points on 3 structures in our DFT code, with a search for lower electronic states (174 atoms): 822 s on 16 vCPUs (Intel Xeon).", "HSE06-D3(BJ) single points on 3 structures in our DFT code, with a search for lower electronic states (174 atoms): 93 s on one H100.", "ωB97M-V single points on 3 structures in our DFT code, with a search for lower electronic states (174 atoms): 343 s on one H100.", "r²SCAN+rVV10 force constants by finite differences in our DFT code, 4 runs (162 to 174 atoms): 1,079 to 3,761 s each on 16 vCPUs (AMD EPYC, Intel Xeon).", "r²SCAN+rVV10 force constants by finite differences in our DFT code (12 atoms): 303 s on 8 vCPUs (AMD EPYC).", "single points of a molecule or a capped cluster in HSE06-D3(BJ), ωB97M-V, r²SCAN+rVV10, in a triple-zeta basis, in our DFT code, 4 runs (7 to 19 atoms): 4 to 15 s each on 8 vCPUs (AMD EPYC 9755).", "CCSD(T) of a molecule or a capped cluster in a triple-zeta basis, with MP2 in a quadruple-zeta one, in our DFT code, 2 runs (19 atoms): 94 to 96 s each on 16 vCPUs (Intel Xeon).", "CCSD(T) of a molecule or a capped cluster in a triple-zeta basis, with MP2 in a quadruple-zeta one, in our DFT code, 2 runs (7 to 12 atoms): 13 to 26 s each on 8 vCPUs (AMD EPYC 9755)."]}